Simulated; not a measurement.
{"formula": "NaNiPu2S4", "space_group": "Cmcm", "property": "electric field gradients and quadrupole couplings", "method": {"name": "r²SCAN", "program": "our DFT code", "known_error": "In our tests on 74 crystals, none a known magnet or with a U, 83 quadrupole couplings lay typically 10% from the measured ones, but small ones can be far off, and in four salts with nearly degenerate d orbitals Fe's Mössbauer splittings were mostly 1.6 to 3 times too large."}, "notes": ["The gradients are for atoms at rest. Vzz is the tensor's principal value of largest size. A coupling is the size of eQVzz/h, for the isotope's tabulated quadrupole moment Q (Stone, IAEA, INDC(NDS)-0833, 2021). A site's number counts its element's sites in the structure's order.", "Spin–orbit coupling is left out, which can move the gradients at and beside Pu. In our tests it moved some heavy elements' by next to nothing, and Bi's in Bi₂Se₃ by over half.", "The gradient at Ni is less sure than the known error says. In our repeats of gradients over 0.3 × 10²¹ V/m² that passed our other checks, our DFT code's and VASP's sizes differed by over a quarter at 17 of 48 sites of Ni and 12 of 44 of Ir, against 4% of all others.", "The gradients are those of the magnetic state, whose order, uneven filling of the orbitals or slight distortion can give a site a gradient or an asymmetry that the structure's symmetry forbids. Where it makes a site's atoms differ, the largest is given. An NQR line leaves out the hyperfine field of that order, which would split it.", "The remaining notes are on the crystal's structure and ground state.", "A partly filled 5f shell has several states in r²SCAN, and a calculation can end in one that is up to 0.1 eV per atom above the lowest, with another gap and another ranking of the magnetic orders. In our tests, r²SCAN's volumes for metals with moments on plutonium ran from 6% too small to 10% too large.", "The ground state's moments on plutonium are the spins alone, without the orbital moments that spin–orbit coupling brings. The real moments on plutonium, and their order, may be quite different, and in many such metals they vanish.", "DFT can miss strong correlation in the 5f bands of plutonium, so the real states at the Fermi level may be quite different.", "Without a U, r²SCAN can turn an insulating sulfide or selenide with moments into a metal, as r²SCAN did GaV₄S₈ in our tests, though most such metals had no gap in HSE06 either.", "r²SCAN can give a metal moments that are too large, or that the real one lacks, and can choose the wrong order."], "caution": "Some of these results are doubtful; see the notes after them.", "structure": {"cell": {"a": 3.943, "b": 13.377, "c": 13.558}, "sites": [["Na", "4c", 0, 0.1095, 0.25], ["Ni", "4c", 0, 0.8438, 0.25], ["Pu", "8f", 0, 0.3653, 0.0615], ["S", "4a", 0, 0, 0], ["S", "4c", 0, 0.433, 0.25], ["S", "8f", 0, 0.266, 0.6206]], "relaxed_in": "r²SCAN", "starting_structure": "a calculated one from the Alexandria database"}, "values": {"sites": {"Na": {"Vzz_1e21_V_per_m2": 0.21, "asymmetry": 0.18, "Vzz_axis": "along c", "isotope": "23Na", "quadrupole_coupling_size_MHz": 0.535, "highest_NQR_line_MHz": 0.269}, "Ni": {"Vzz_1e21_V_per_m2": -3.64, "asymmetry": 0.75, "isotope": "61Ni", "quadrupole_coupling_size_MHz": 14.3, "highest_NQR_line_MHz": 7.77}, "Pu": {"Vzz_1e21_V_per_m2": null}, "S1": {"Vzz_1e21_V_per_m2": -1.01, "asymmetry": 0.13, "isotope": "33S", "quadrupole_coupling_size_MHz": 1.69, "highest_NQR_line_MHz": 0.846}, "S2": {"Vzz_1e21_V_per_m2": -5.45, "asymmetry": 0.68, "isotope": "33S", "quadrupole_coupling_size_MHz": 9.15, "highest_NQR_line_MHz": 4.92}, "S3": {"Vzz_1e21_V_per_m2": 3.77, "asymmetry": 0.13, "isotope": "33S", "quadrupole_coupling_size_MHz": 6.33, "highest_NQR_line_MHz": 3.17}}}, "ground_state": {"method": "r²SCAN", "program": "our DFT code", "energy_above_hull_meV_per_atom": 61, "magnetic_order": "ferrimagnetic", "kind_of_order_is_decided_in_this_method": false}, "notes_on_the_results": {"notes": ["In 10²¹ V/m², Vzz comes out as −11.0 (asymmetry 0.67) at Pu. That isn't given as a value, since the f shell may be partly filled, and this calculation can't be relied on for which of its orbitals are filled.", "At Ni, S1, S2 and S3, a coarser mesh of k-points may change the gradient by up to a quarter, or by 0.04 × 10²¹ V/m² where it is small.", "The remaining notes are on the crystal's structure and ground state.", "The magnetic order is undecided, since the lowest states are too close to rank with confidence.", "Spin–orbit coupling takes the ground state's density of states at the Fermi level from 0.40 to 0.85 per eV per atom. So large a change may come from a sharp peak, and is then unreliable."]}, "run_times": {"this_property": ["Our DFT code, r²SCAN single point with electric field gradients, 2 runs (16 atoms, spin-polarised): 2.6 min (324 k-points) and 3.8 min (576 k-points) on 16 vCPUs (Intel Xeon)."]}}